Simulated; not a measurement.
{"material": "amorphous C₅₆B₄₄ at 2.977 g/cm³", "nominal_atomic_percent": {"B": 44.0, "C": 56.0}, "how_its_cells_were_made": "Learned potentials (NEPs) cooled 6 melts of about 100 atoms (starting temperature 4000 to 4400 K) at 8.8 to 150 K/ps, at the stated density. Of several coolings of each, the amorphous one of lowest energy was annealed by the learned potential PET-MAD. The amorphous ones were 6 from NEP89. VASP, in r²SCAN+rVV10 without spin, then relaxed each glass's atoms at 0 K. Springs hindered gas molecules from forming while it was hot. The density is an input. So fast a quench leaves far more dangling bonds than a real film has, and the composition may really crystallise or unmix.", "cell": "Number 4 of 6. One cell's values scatter about the glass's.", "atoms_in_the_cell": {"B": 44, "C": 56}, "structure": {"method": "A learned potential's quench, last relaxed in r²SCAN+rVV10 by our DFT code.", "cubic_cell_side_angstrom": 8.62, "positions_angstrom": {"B": [[1.05, 2.17, 6.16], [0.6, 4.67, 4.84], [6.8, 0.88, 4.97], [4.95, 0.78, 5.87], [1.26, 7.54, 3.91], [5.06, 4.62, 6.37], [2.67, 8.29, 5.13], [2.68, 3.83, 7.75], [2.08, 0.7, 0.44], [3.95, 8.54, 3.71], [3.21, 1.12, 2.59], [2.44, 2.83, 6.59], [7.33, 2.69, 2.86], [2.99, 5.93, 1.34], [5.11, 6.31, 3.1], [5.59, 5.69, 0.32], [5.57, 8.45, 4.4], [3.76, 2.59, 1.82], [1.34, 0.75, 3.08], [3.75, 3.66, 0.44], [1.08, 3.01, 7.8], [7.12, 3.45, 8.04], [7.7, 6.64, 3.86], [5.63, 5.51, 4.46], [5.31, 4.65, 2.64], [2.13, 3.08, 0.74], [4.07, 2.79, 7.51], [2.02, 6.83, 8.43], [3.03, 5.56, 8.06], [8.3, 1.72, 4.16], [2.69, 6.61, 4.07], [8.01, 0.51, 6.97], [4.24, 7.91, 0.65], [1.44, 3.42, 4.05], [8.35, 1.39, 1.11], [6.61, 7.19, 2.5], [2.86, 2.26, 5.0], [0.93, 6.99, 5.82], [7.06, 5.28, 6.42], [5.99, 0.94, 1.93], [2.34, 4.94, 6.43], [7.23, 3.28, 5.35], [2.03, 5.02, 3.78], [3.21, 3.8, 4.06]], "C": [[7.9, 8.43, 0.8], [8.59, 7.53, 4.77], [3.77, 7.1, 3.07], [0.96, 5.48, 6.13], [0.61, 6.37, 0.42], [6.14, 7.87, 7.73], [4.41, 5.62, 5.41], [8.4, 6.62, 7.91], [0.14, 7.33, 1.52], [6.22, 3.2, 0.66], [7.96, 5.06, 4.07], [2.29, 8.57, 1.76], [5.0, 0.96, 3.13], [1.3, 4.1, 1.61], [3.29, 7.44, 1.69], [1.72, 8.26, 6.41], [0.69, 0.72, 6.23], [8.3, 0.32, 5.1], [4.53, 2.19, 5.29], [1.06, 1.84, 0.24], [8.42, 5.38, 7.09], [3.11, 5.13, 5.03], [5.15, 2.29, 3.9], [2.53, 0.95, 4.12], [0.26, 2.96, 5.12], [7.71, 4.99, 1.73], [6.85, 4.79, 5.0], [5.1, 3.13, 6.38], [0.26, 4.85, 0.76], [4.65, 6.91, 6.0], [6.64, 2.29, 4.25], [2.14, 5.07, 2.27], [2.42, 8.2, 7.73], [4.51, 1.36, 8.05], [6.57, 2.81, 6.71], [1.13, 7.93, 2.47], [6.92, 2.13, 1.48], [7.71, 7.9, 7.92], [4.22, 8.15, 5.44], [7.97, 4.11, 2.9], [4.03, 5.17, 0.53], [8.53, 4.15, 8.05], [5.66, 0.67, 7.35], [6.49, 8.25, 1.4], [0.33, 1.79, 2.64], [6.16, 7.08, 3.96], [5.65, 6.82, 6.89], [4.84, 2.51, 0.46], [5.87, 5.45, 7.38], [7.83, 6.4, 2.22], [0.68, 3.28, 2.7], [6.24, 4.59, 1.35], [4.42, 3.43, 3.08], [3.53, 0.31, 8.35], [5.64, 7.38, 0.45], [6.8, 1.45, 7.0]]}}, "density": {"method": "It's an input.", "g_per_cm3": 2.98}, "pressure": {"method": "The static pressure at that density, in r²SCAN+rVV10 by our DFT code.", "known_error": "It was within 1.5 GPa of VASP's in 19 films. It depends on the quench, and isn't a prediction of a deposited film's stress.", "caution": "Some of these results are doubtful; see the notes after them.", "gpa": 23.2, "notes_on_the_results": {"caution": ["At this density the quenched network is strongly compressed, so the values below aren't those of a film that is free of stress."]}}, "thermal_conductivity": {"method": "Calculated by the harmonic theory of Allen and Feldman, in r²SCAN+rVV10 without spin, by our plane-wave PAW DFT code. That relaxed the cell's atoms again at its volume, to 0.003 eV/Å, and found its force constants by perturbation theory, at 500 eV and the k-point (¼, ¼, ¼). They were interpolated to 4×4×4 wavevectors. The long-ranged forces of the Born charges are left out in this cell, where the filled and empty levels at that k-point, which may be a defect's, lie within 0.5 eV, and the levels there are smeared by 0.05 eV. A mode's diffusivity sums its couplings to the others by the heat flux, and we gave that sum's delta function a Gaussian's standard deviation of 2.6 meV, which is four spacings of the lower half of the modes. The modes have Bose–Einstein statistics, and the structure is frozen at every temperature. Anharmonicity, the long free paths of sound waves, any electrons' heat and a film's interfaces are left out.", "known_error": "It failed its check, and can read far too low. For 17 films of silicon nitride, silicon and carbon at room temperature, it gave a median 0.7 of the measured value, and 0.4 to 1.0 for eight in ten. It told them apart no better than one constant does. Hydrogenated silicon came out at a third of the measured value, and a bulk diamond-like carbon at under a tenth. Three carbon films read 0.8 to 1.5 at room temperature, and 0.4 to 0.9 at 100 K.", "cautions": ["Some of these results are doubtful; see the notes after them."], "at_300_k_w_per_m_k": 2.1, "along_x_y_and_z_at_300_k_w_per_m_k": [1.98, 2.37, 1.93], "by_temperature_w_per_m_k": {"100 K": 0.491, "150 K": 0.939, "200 K": 1.38, "250 K": 1.77, "300 K": 2.1, "400 K": 2.57, "500 K": 2.87, "600 K": 3.06}, "notes_on_the_results": {"cautions": ["In this cell, halving or doubling the Gaussian changes the value at 300 K by 14%.", "In this cell, halving or doubling the Gaussian changes the value at 100 K by 42%."]}}, "run_times": ["r²SCAN+rVV10 relaxation, perturbation theory and Allen–Feldman sums in our DFT code (100 atoms): 273 s on 16 vCPUs (AMD EPYC)."]}